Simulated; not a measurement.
{"formula": "ScRhO3", "space_group": "P2_1/c", "property": "surface energy and band edges", "of": {"face": "(0 1 0)", "terminations": ["half a plane of O, with O at 0.43 Å and 2 Rh at 0.73 Å beneath it as cut", "half a plane of O, with Sc2O2 at 1.11 Å beneath it as cut"]}, "method": {"name": "r²SCAN on a slab, with HSE06 for the band edges that are marked so", "program": "dft", "known_error": "In our tests on ten faces, ionisation energies were on average 0.4 eV off in HSE06 and 0.8 in r²SCAN, and up to 1.1 and 1.7 too low (MgO), and seven faces' affinities 0.3 and 0.4 eV off on average, and up to 0.9 and 1.2; the surface energy is untested."}, "notes": ["The band edges given are the crystal's own.", "The surface stress is rough: in our test on one face of a metal, it went from 0.8 to 1.9 N/m with the mesh and the thickness.", "The cut leaves half of one plane on each side, and a face that ends in a whole plane can have very different values.", "The cut breaks 12.5 Sc–O (2.07 to 2.75 Å) and 10.7 Rh–O (2.03 to 2.06 Å) bonds per nm², for the two new faces together.", "The slab's two sides differ, so its energy and stress are their means, and any pair of numbers is in the order of the terminations.", "The slab is bare and stoichiometric. A learned potential (PET-OMat) chose its cut and starting positions, from which r²SCAN relaxed it, with its middle held. A reconstruction may have been missed.", "The remaining notes are on the crystal's structure and ground state.", "In our tests on compounds of Rh, Ir, Pd, Pt or Au with oxygen or a halogen, the gap in r²SCAN was typically 30 to 50% narrower than HSE06's, which may itself be too wide."], "caution": "Some of these results are doubtful; see the notes after them.", "values": {"mean_surface_energy_J_per_m2": 2.0, "ionisation_energy_eV": [5.47, 5.27], "electron_affinity_eV": [3.94, 3.74], "ionisation_energy_hse06_eV": [6.24, 6.27], "electron_affinity_hse06_eV": [3.27, 3.29], "work_function_eV": [5.03, 4.83], "mean_tensile_surface_stress_averaged_over_directions_N_per_m": 2.0, "outer_atoms_move_out_from_slab_middle_A": [{"O": -0.25}, {"O": 0.0}]}, "structure": {"cell": {"a": 7.466, "b": 7.45, "c": 10.293, "beta": 133.11}, "sites": [["Sc", "4e", 0.0639, 0.2342, 0.2891], ["Sc", "4e", 0.432, 0.7409, 0.7252], ["Rh", "2a", 0, 0, 0], ["Rh", "2b", 0.5, 0, 0], ["Rh", "2c", 0, 0, 0.5], ["Rh", "2d", 0.5, 0, 0.5], ["O", "4e", 0.0734, 0.7483, 0.9643], ["O", "4e", 0.1471, 0.5452, 0.7535], ["O", "4e", 0.2139, 0.5985, 0.2535], ["O", "4e", 0.2923, 0.1009, 0.5456], ["O", "4e", 0.3484, 0.0361, 0.1081], ["O", "4e", 0.4251, 0.25, 0.3899]], "relaxed_in": "r²SCAN", "starting_structure": "a calculated one from the Materials Project", "slab": {"atoms": 120, "thickness_A": 22.4, "surface_cell": {"a": 7.47, "b": 7.53, "gamma": 86.7}}}, "ground_state": {"method": "r²SCAN", "program": "dft", "energy_above_hull_meV_per_atom": 2, "magnetic_order": "none"}, "notes_on_the_results": {"notes": ["Relaxing forms new Sc–O bonds of 2.20 Å in place of severed ones.", "The slab has next to no gap, because its faces have states of their own or charge passes between them. Moments or a larger reconstruction could open a gap and lower the energy.", "HSE06 was run on a mesh that is coarse for a slab with no gap, so its band edges are less sure.", "Another cut of this face, which the learned potential puts about as low or lower, wasn't calculated to the end or failed a check.", "The remaining notes are on the crystal's structure and ground state.", "An estimate puts this formula's other structure higher. It rests on a stored DFT result in the DFT code's r²SCAN+rVV10, shifted by a fit to the scale of the DFT code's r²SCAN. Only the shift depends on a structure that a learned potential relaxed."]}, "run_times": {"this_property": ["The learned potential PET-OMat, first guess at the structure, which DFT may not use (40 atoms): 12 s on 4 vCPUs (AMD EPYC).", "The learned potential PET-OMat, screening and relaxations of candidate slabs, 4 runs: from 91 s (at most 128 atoms, 1 face) to 12 min (at most 200 atoms, 4 faces) on 16 vCPUs (AMD EPYC), summing to 23 min.", "r²SCAN single point, 17 runs: from 11 s (40 atoms, 36 k-points) to 9.2 min (120 atoms, 64 k-points, cell with vacuum) on 16 vCPUs (AMD EPYC), summing to 42 min.", "r²SCAN relaxation in a fixed cell, 7 runs (cell with vacuum): from 52 s (80 atoms, 9 k-points, 6 steps) to 7.3 min (120 atoms, 25 k-points, 8 steps) on 16 vCPUs (AMD EPYC), summing to 17 min.", "r²SCAN single point with band energies, 3 runs (120 atoms, cell with vacuum): from 2.8 min (16 k-points, bands at 16 k-points) to 9.6 min (64 k-points, bands at 20 k-points) on 16 vCPUs (AMD EPYC), summing to 15 min.", "r²SCAN single point with band energies (40 atoms, 3×3×3 k-mesh, bands at 1 k-point): 17 s on 4 vCPUs (AMD EPYC).", "HSE06 single point with band energies (40 atoms, 3×3×3 k-mesh, bands at 1 k-point): 40 s on 16 vCPUs (AMD EPYC).", "HSE06 single point, 3 runs (80 atoms, 9 k-points, cell with vacuum): 4.0 to 6.0 min each on 16 vCPUs (AMD EPYC), summing to 14 min.", "Together these used 30 vCPU-hours.", "These runs were for 4 cuts of its faces together."]}}